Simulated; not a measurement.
{"formula": "SrLaMgTaO6", "space_group": "Pc", "property": "lattice thermal conductivity", "of": {"temperature_K": 300}, "method": {"name": "the phonons' Boltzmann equation with three-phonon, four-phonon and isotope scattering, and wave-like tunnelling between branches, on forces from r²SCAN", "program": "The DFT code, phono3py 4.13 and FourPhonon 1.3, with our own scripts for the force constants", "known_error": "In our test of r²SCAN near 300 K on 44 crystals that are bonded in three dimensions, it lay typically 13% above single crystals' measured values and 50% above polycrystals', and one in ten was off by a factor of 2."}, "notes": ["The crystal is taken as perfectly ordered, and any mixing of its elements on one kind of site, as in a solid solution, would usually lower the conductivity, and greatly if their masses differ widely.", "The conductivity is a mean over directions, for the perfect lattice as it is at 0 K, whether or not that survives to this temperature.", "The force constants were fitted to the forces in 142 randomly displaced supercells, with Born charges found by perturbation theory with r²SCAN.", "The strongest bonds set the cubic forces' share, which says little of a loosely held atom.", "The carriers' medians are weighted by the heat that each mode carries, and that of the free path needn't be the product of the other two. These medians follow whichever modes still carry the heat, so more scattering can raise them.", "Branches are counted from the lowest at each wavevector.", "The phonons' mesh has 405 wavevectors, and a listed mode's share of the heat is that of all its equivalent wavevectors together. The modes nearest Γ also stand for the longer waves that the mesh misses, so their shares, and those of the lowest frequencies, depend on the mesh.", "Tunnelling between branches is in the conductivity, and is left out of the shares of the heat and of the medians.", "Wavevectors q are in the reciprocal axes of the conventional cell.", "The values leave out spin–orbit coupling.", "The remaining notes are on the crystal's structure and ground state.", "In a wide-gap oxide of Ti, V, Nb, Ta, Mo or W, the gap in r²SCAN is typically 0 to 15% below the measured edge of absorption, by our tests."], "structure": {"cell": {"a": 5.629, "b": 5.666, "c": 9.751, "beta": 125.24}, "sites": [["Sr", "2a", 0, 0.2248, 0], ["La", "2a", 0.4856, 0.2854, 0.4982], ["Mg", "2a", 0.2448, 0.248, 0.7501], ["Ta", "2a", 0.7448, 0.247, 0.2497], ["O", "2a", 0.0004, 0.4804, 0.7882], ["O", "2a", 0.068, 0.0427, 0.2914], ["O", "2a", 0.4407, 0.4652, 0.2169], ["O", "2a", 0.5013, 0.0345, 0.7092], ["O", "2a", 0.5651, 0.2691, 0.0067], ["O", "2a", 0.9074, 0.2355, 0.4943]], "relaxed_in": "r²SCAN", "starting_structure": "a calculated one from the Materials Project"}, "values": {"conductivity_W_per_m_K": 3.5, "conductivity_by_axis_W_per_m_K": {"a": 3.7, "b": 3.1, "c": 3.6}, "isotopically_pure_conductivity_W_per_m_K": 3.5, "conductivity_in_100_nm_grains_W_per_m_K": 2.3, "conductivity_by_axis_within_one_100_nm_grain_W_per_m_K": {"a": 2.4, "b": 2.1, "c": 2.4}, "frequency_below_which_heat_is_carried_in_100_nm_grains_cm-1": {"50%": 60, "90%": 315}, "percent_of_heat_by_the_lowest_three_branches_in_100_nm_grains": 66, "lattice_thermal_diffusivity_mm2_per_s": 1.3, "isochoric_heat_capacity_MJ_per_m3_K": 2.6, "heat_carriers": {"median_free_path_nm": 66, "median_speed_km_per_s": 3.1, "median_lifetime_ps": 14, "percent_of_heat_capacity_that_carries_half_the_heat": 0.27}, "frequency_below_which_heat_is_carried_cm-1": {"50%": 51, "90%": 193}, "percent_of_heat_by_frequency_cm-1": {"0 to 50": 48, "50 to 100": 36, "100 to 150": 3, "150 to 200": 3, "200 to 250": 2, "250 to 300": 2, "300 to 350": 1, "350 to 400": 1, "over 400": 4}, "percent_of_heat_by_branch": {"1": 22, "2": 29, "3": 27, "4": 1, "5": 4, "6": 0, "7 to 60": 16}, "modes_that_carry_the_most_heat": [{"branch": 3, "at": "q = (1/9, 0, 0)", "equivalent_wavevectors": 2, "frequency_cm-1": 51, "speed_km_per_s": 6.0, "lifetime_ps": 28, "percent_of_heat": 5.2}, {"branch": 3, "at": "q = (1/9, 0, −1/5)", "equivalent_wavevectors": 2, "frequency_cm-1": 48, "speed_km_per_s": 6.0, "lifetime_ps": 27, "percent_of_heat": 4.9}, {"branch": 2, "at": "q = (0, 1/9, 0)", "equivalent_wavevectors": 2, "frequency_cm-1": 25, "speed_km_per_s": 3.7, "lifetime_ps": 59, "percent_of_heat": 3.5}, {"branch": 3, "at": "q = (0, 1/9, 0)", "equivalent_wavevectors": 2, "frequency_cm-1": 37, "speed_km_per_s": 5.3, "lifetime_ps": 28, "percent_of_heat": 3.4}, {"branch": 3, "at": "q = (1/9, 1/9, −1/5)", "equivalent_wavevectors": 4, "frequency_cm-1": 59, "speed_km_per_s": 5.5, "lifetime_ps": 14, "percent_of_heat": 3.3}, {"branch": 3, "at": "q = (1/9, 1/9, 0)", "equivalent_wavevectors": 4, "frequency_cm-1": 62, "speed_km_per_s": 5.3, "lifetime_ps": 14, "percent_of_heat": 3.2}, {"branch": 3, "at": "q = (0, 0, 1/5)", "equivalent_wavevectors": 2, "frequency_cm-1": 50, "speed_km_per_s": 5.7, "lifetime_ps": 18, "percent_of_heat": 3.0}, {"branch": 1, "at": "q = (0, 0, 1/5)", "equivalent_wavevectors": 2, "frequency_cm-1": 30, "speed_km_per_s": 3.5, "lifetime_ps": 45, "percent_of_heat": 2.8}], "heat_capacity_weighted_anharmonic_linewidth_percent_of_frequency": 2.8, "cubic_forces_at_classical_thermal_displacements_percent_of_harmonic": 14, "four_phonon_percent_of_heat_carrying_phonons_scattering": 6, "tunnelling_percent_of_conductivity": 14}, "ground_state": {"method": "r²SCAN", "program": "dft", "energy_above_hull_meV_per_atom": 0, "magnetic_order": "none"}, "notes_on_the_results": {"notes": ["The conductivity would be 6% higher without four-phonon scattering, and unchanged in the relaxation-time approximation.", "Our own correction for the longest sound waves, which phono3py's mesh samples poorly, gives 19% of the conductivity.", "The grains' walls are taken to scatter every phonon. The conductivity in grains includes 0.48 W/(m K) of tunnelling, which was calculated again with the walls' scattering added to the modes' widths. The values by axis within one grain include tunnelling.", "Tunnelling isn't calculated again for the mean values without four-phonon scattering and with one isotope of each element, but is held at 0.48 W/(m K).", "By the fitted force constants, the lowest optical mode at Γ is 81 cm⁻¹, moving the atoms mostly along b, with 71% of its kinetic energy on La and 20% on Ta; and the lowest mode of the waves that double the cell, at q = (0, 0, 1/2), is 65 cm⁻¹, moving the atoms mostly along b, with 40% of its kinetic energy on La, 28% on Ta, 17% on Sr and 12% on O. A mode can be low because its atoms are heavy, so these shares needn't show which atom is held most loosely.", "A separate calculation of its harmonic spectrum, by frozen waves, found no imaginary mode at its own wavevectors."]}, "run_times": {"this_property": ["Drawing of randomly displaced supercells: 4 s on 4 vCPUs (AMD EPYC).", "r²SCAN single point, 144 runs: from 8 s (60 atoms, 6 k-points) to 28 s (100 atoms, 4 k-points) on 16 vCPUs (AMD EPYC), summing to 36 min.", "r²SCAN single point, 2 runs (60 atoms, 4 k-points): 16 to 17 s each on 4 vCPUs (AMD EPYC).", "r²SCAN DFPT permittivity and Born charges with their ground state (20 atoms, 36 k-points, further k-points of its own for the field's response): 15 s on 16 vCPUs (AMD EPYC).", "phono3py and FourPhonon, phonon Boltzmann transport with three-phonon scattering and randomly sampled four-phonon processes, after a fit of force constants to given forces (20 atoms, 405 three-phonon q-points): 17 min on 16 vCPUs (AMD EPYC).", "Together these used 14 vCPU-hours."]}}